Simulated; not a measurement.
{"material": "FeGe on diamond(110)", "family": "contacts to diamond", "design": {"semiconductor": "diamond", "face": "(110)", "contact": "FeGe", "termination": null}, "name": "FeGe on diamond(110)", "semiconductor": "diamond", "semiconductor_face": "(110)", "contact": "FeGe", "contact_structure": "FeSi type", "contact_space_group": "P2_13", "spin": "parallel moments", "terminating_element": null, "segregated_element": null, "method": "Periodic cells of alternating semiconductor and contact, each with two interfaces and its own orientation of the contact, which takes the strain. The learned potential PET-MAD chose each cell's endings and arrangement. Our DFT code then relaxed all but the semiconductor's middle in r²SCAN (PAW, 480 eV). A barrier joins r²SCAN's Fermi level to the bulk's HSE06 band edges through the electrostatic potential in that middle, with spin–orbit coupling in the valence edge. It and the interface energy are means of the cell's two interfaces. The interface energy is against the bulk semiconductor and the strained contact, whose strain energy is the learned potential's, at the chemical potentials given, which are in the middle of any range that is left free, and against the pure element for any added atoms. That with no reservoir has each cell at the potentials that favour it least, of those that the two crystals allow. A relaxation has settled once its forces are under 0.12 eV/Å and the next step promises under 0.03 eV, or once they are under 0.35 eV/Å and two steps have gained under 0.03 eV.", "check_against_measurements": {"summary": "This method failed its comparison with measurements on such contacts. Against published hole barriers of 38 contacts on bare or terminated diamond, it was 0.62 eV off (root mean square), and 0.31 eV too high on average. The difference between two contacts or terminations was 0.66 eV off, which ties with the 0.67 eV of predicting none. Compounds and interface energies are unchecked. That comparison came before terminated faces were made to keep their order, and a rerun of most of those cases was no better. The calculated gap is 5.30 eV, against a measured 5.47 (as quoted by Baumann and Nemanich, Journal of Applied Physics 83, 2072, 1998). So these values are this method's, and aren't known to be a real contact's.", "properties": {}}, "notes": ["with one cell, the barrier is that of the arrangement found, and another search could give a different one", "every interface is clean and at 0 K; the search lets the outer 3 to 4 Å of each crystal mix, which for a reactive metal can take up most or all of the contact, as that may be only 11 Å thick", "the search is short and can miss the lowest arrangement, and the barriers have no image lowering or band bending", "the k-mesh is shifted to leave out the zone's centre, so states at a band's very edge aren't sampled; a negative barrier means that the Fermi level lies in the band, and its size is rough", "VASP supplied the band edges' small steps from the k-mesh to the true extrema, and the spin–orbit shift", "the learned potential has no spin; in r²SCAN the moments were set parallel and no other order was tried, though the real crystal may be antiferromagnetic or nonmagnetic"], "caution": "Some of these results are doubtful; see the notes after them.", "electron_barrier_eV": 3.97, "hole_barrier_eV": 1.33, "hse06_band_gap_eV": 5.3, "interface_energy_J_per_m2": 3.76, "interface_energy_with_no_reservoir_J_per_m2": 3.76, "values_are": "means over the cells", "cells_without_a_result": 1, "barrier_standard_error_eV": 0.14, "barrier_standard_error_is": "from the 0.14 eV by which such a contact's cells usually scatter", "chemical_potentials_against_the_elements_eV": {"C": 0.0, "Fe": 0.12, "Ge": 0.12}, "cells": [{"contact_face": "(210)", "contact_strains_percent": [6.7, 1.2], "area_angstrom2": 53.8, "formula": "C180Fe24Ge24", "electron_barrier_eV": 3.97, "hole_barrier_eV": 1.33, "interface_energy_J_per_m2": 3.76, "k_mesh": [6, 4, 1], "largest_force_eV_per_angstrom": 0.459, "relaxation_settled": false, "thickest_mixed_layer_angstrom": 0.0, "contact_atoms": 48, "contact_atoms_over_3.6_angstrom_from_the_semiconductors": 30, "structure_from_the_learned_potential": {"lattice_angstrom": [[5.035, 0.0, 0.0], [0.0, 10.682, 0.0], [-1.267, 0.513, 31.167]], "species": ["Ge", "Fe", "Fe", "Fe", "Fe", "Ge", "Ge", "Ge", "Ge", "Fe", "Ge", "Fe", "Fe", "Fe", "Ge", "C", "C", "C", "C", "C", "C", "C", "C", "C", "C", "C", "C", "C", "C", "C", "C", "C", "C", "C", "C", "C", "C", "C", "C", "C", "C", "C", "C", "C", "C", "C", "C", "C", "C", "C", "C", "C", "C", "C", "C", "C", "C", "C", "C", "C", "C", "C", "C", "C", "C", "C", "C", "C", "C", "C", "C", "C", "C", "C", "C", "C", "C", "C", "C", "C", "C", "C", "C", "C", "C", "C", "C", "C", "C", "C", "C", "C", "C", "C", "C", "C", "C", "C", "C", "C", "C", "C", "C", "C", "C", "C", "C", "C", "C", "C", "C", "C", "C", "C", "C", "C", "C", "C", "C", "C", "C", "C", "C", "C", "C", "C", "C", "C", "C", "C", "C", "C", "C", "C", "C", "C", "C", "C", "C", "C", "C", "C", "C", "C", "C", "C", "C", "C", "C", "C", "C", "C", "C", "C", "C", "C", "C", "C", "C", "C", "C", "C", "C", "C", "C", "C", "C", "C", "C", "C", "C", "C", "C", "C", "C", "C", "C", "C", "C", "C", "C", "C", "C", "C", "C", "C", "C", "C", "C", "C", "C", "C", "C", "C", "C", "Ge", "Fe", "Fe", "Fe", "Ge", "Fe", "Ge", "Ge", "Ge", "Ge", "Fe", "Fe", "Fe", "Fe", "Ge", "Ge", "Ge", "Ge", "Fe", "Fe", "Fe", "Fe", "Ge", "Ge", "Ge", "Ge", "Fe", "Fe", "Fe", "Fe", "Ge", "Ge", "Ge"], "cartesian_positions_angstrom": [[2.494, 9.068, -13.804], [1.045, 5.531, -13.526], [2.241, 2.675, -13.45], [3.453, 6.98, -13.066], [4.712, 9.693, -13.013], [5.055, 3.483, -12.771], [3.045, 0.781, -12.268], [0.719, 7.42, -12.113], [2.461, 4.611, -11.862], [2.163, 9.217, -11.356], [0.382, 0.17, -11.13], [1.256, 2.343, -11.058], [4.92, 5.443, -11.043], [3.703, 2.722, -11.03], [3.326, 7.327, -10.808], [1.275, 8.961, -9.45], [5.034, 9.772, -9.458], [3.755, 8.927, -9.46], [1.239, 5.414, -9.428], [2.5, 9.733, -9.415], [2.555, 6.202, -9.391], [5.015, 2.646, -9.388], [2.508, 2.625, -9.372], [3.822, 5.372, -9.324], [3.764, 1.844, -9.335], [1.239, 1.823, -9.304], [0.005, 6.164, -9.288], [2.513, 0.017, -8.224], [1.263, 8.005, -8.22], [1.261, 4.451, -8.211], [3.774, 0.861, -8.207], [2.517, 3.593, -8.191], [0.004, 3.584, -8.185], [1.237, 0.858, -8.183], [5.015, 10.661, -8.188], [0.004, 7.162, -8.181], [3.786, 4.432, -8.171], [2.521, 7.13, -8.168], [3.774, 8.014, -8.181], [1.264, 8.903, -6.933], [2.509, 2.673, -6.926], [1.263, 5.351, -6.925], [2.519, 9.796, -6.934], [0.007, 2.667, -6.923], [3.773, 1.785, -6.929], [5.03, 9.782, -6.927], [1.256, 1.769, -6.915], [0.002, 6.235, -6.908], [3.77, 8.903, -6.926], [3.777, 5.346, -6.909], [2.52, 6.239, -6.917], [2.513, 0.006, -5.676], [1.256, 4.454, -5.673], [5.039, 3.557, -5.666], [1.258, 8.009, -5.671], [3.774, 0.892, -5.675], [2.514, 3.565, -5.674], [-0.004, -0.007, -5.668], [1.252, 0.89, -5.664], [5.033, 7.121, -5.659], [3.781, 4.454, -5.66], [3.777, 8.017, -5.667], [2.52, 7.122, -5.663], [1.26, 8.899, -4.414], [2.517, 9.796, -4.419], [-0.004, 2.669, -4.409], [1.257, 1.778, -4.405], [2.514, 2.676, -4.415], [5.034, 9.79, -4.406], [1.265, 5.342, -4.413], [3.77, 1.778, -4.411], [2.522, 6.233, -4.406], [3.774, 8.898, -4.408], [0.002, 6.227, -4.404], [3.778, 5.34, -4.401], [0.0, 7.121, -3.147], [3.777, 4.451, -3.147], [0.0, 0.0, -3.147], [3.777, 8.011, -3.147], [0.0, 3.561, -3.147], [3.777, 0.89, -3.147], [2.518, 7.121, -3.147], [1.259, 4.451, -3.147], [2.518, 0.0, -3.147], [1.259, 8.011, -3.147], [2.518, 3.561, -3.147], [1.259, 0.89, -3.147], [1.259, 8.902, -1.888], [0.0, 6.231, -1.888], [1.259, 1.78, -1.888], [0.0, 9.792, -1.888], [1.259, 5.341, -1.888], [0.0, 2.67, -1.888], [3.777, 8.902, -1.888], [2.518, 6.231, -1.888], [3.777, 1.78, -1.888], [2.518, 9.792, -1.888], [3.777, 5.341, -1.888], [2.518, 2.67, -1.888], [2.518, 0.0, -0.629], [1.259, 8.011, -0.629], [2.518, 3.561, -0.629], [1.259, 0.89, -0.629], [2.518, 7.121, -0.629], [1.259, 4.451, -0.629], [0.0, 0.0, -0.629], [3.777, 8.011, -0.629], [0.0, 3.561, -0.629], [3.777, 0.89, -0.629], [0.0, 7.121, -0.629], [3.777, 4.451, -0.629], [3.777, 1.78, 0.629], [2.518, 9.792, 0.629], [3.777, 5.341, 0.629], [2.518, 2.67, 0.629], [3.777, 8.902, 0.629], [2.518, 6.231, 0.629], [1.259, 1.78, 0.629], [0.0, 9.792, 0.629], [1.259, 5.341, 0.629], [0.0, 2.67, 0.629], [1.259, 8.902, 0.629], [0.0, 6.231, 0.629], [0.0, 3.561, 1.888], [3.777, 0.89, 1.888], [0.0, 7.121, 1.888], [3.777, 4.451, 1.888], [0.0, 0.0, 1.888], [3.777, 8.011, 1.888], [2.518, 3.561, 1.888], [1.259, 0.89, 1.888], [2.518, 7.121, 1.888], [1.259, 4.451, 1.888], [2.518, 0.0, 1.888], [1.259, 8.011, 1.888], [1.259, 5.341, 3.147], [0.0, 2.67, 3.147], [1.259, 8.902, 3.147], [0.0, 6.231, 3.147], [1.259, 1.78, 3.147], [0.0, 9.792, 3.147], [3.777, 5.341, 3.147], [2.518, 2.67, 3.147], [3.777, 8.902, 3.147], [2.518, 6.231, 3.147], [3.777, 1.78, 3.147], [2.518, 9.792, 3.147], [5.033, 7.126, 4.401], [3.773, 8.011, 4.397], [2.519, 3.56, 4.403], [1.26, 8.013, 4.407], [2.516, 7.123, 4.409], [3.776, 0.891, 4.408], [-0.0, -0.001, 4.404], [-0.001, 3.563, 4.408], [2.515, 0.002, 4.41], [3.776, 4.448, 4.412], [1.261, 4.447, 4.403], [1.257, 0.892, 4.408], [1.262, 8.903, 5.654], [3.776, 8.898, 5.647], [2.511, 2.674, 5.653], [5.033, 6.234, 5.658], [5.038, 9.792, 5.653], [1.254, 5.346, 5.656], [3.772, 1.784, 5.664], [1.255, 1.781, 5.667], [5.032, 2.672, 5.66], [3.781, 5.343, 5.668], [2.519, 9.788, 5.665], [2.524, 6.223, 5.668], [3.782, 8.01, 6.898], [0.007, 7.124, 6.907], [1.249, 4.471, 6.917], [0.009, 0.026, 6.913], [2.512, 3.595, 6.917], [1.274, 7.976, 6.917], [1.272, 0.871, 6.934], [3.772, 0.869, 6.93], [5.037, 3.595, 6.939], [2.529, 7.127, 6.947], [2.525, -0.004, 6.954], [3.782, 4.444, 6.952], [1.27, 8.971, 8.03], [2.505, 2.635, 8.042], [5.032, 2.613, 8.069], [0.05, 9.765, 8.067], [3.775, 1.833, 8.114], [1.248, 1.812, 8.132], [3.824, 8.923, 8.132], [3.765, 5.402, 8.151], [2.506, 9.716, 8.172], [2.541, 6.174, 8.178], [5.02, 6.218, 8.18], [1.26, 5.366, 8.182], [4.6, 7.773, 9.533], [4.977, 1.734, 9.767], [1.124, 9.69, 9.784], [2.535, 2.121, 9.799], [1.625, 4.284, 9.861], [3.394, 5.904, 10.106], [3.751, 10.506, 10.598], [1.985, 7.714, 10.853], [4.298, 3.67, 11.008], [1.295, 0.963, 11.501], [0.921, 5.433, 11.755], [4.708, 8.154, 11.79], [3.505, 1.768, 12.187], [2.308, 9.604, 12.257], [3.742, 6.062, 12.538], [1.931, 3.526, 12.782], [4.52, 9.987, 13.249], [1.213, 7.414, 13.426], [4.729, 3.866, 13.687], [0.913, 1.183, 13.745], [3.434, 8.07, 14.195], [2.232, 5.386, 14.217], [3.702, 1.838, 14.509], [1.995, 9.946, 14.716], [4.51, 5.694, 15.186], [1.183, 3.12, 15.396], [4.752, 10.256, 15.688], [0.914, 7.571, 15.701], [3.426, 3.774, 16.157], [2.213, 1.093, 16.217], [3.733, 8.226, 16.472], [1.997, 5.655, 16.656], [4.444, 1.433, 17.125]]}, "structure_relaxed_in_r2scan": {"lattice_angstrom": [[5.035, 0.0, 0.0], [0.0, 10.682, 0.0], [-1.228, 0.723, 31.627]], "species": ["Ge", "Fe", "Fe", "Fe", "Fe", "Ge", "Ge", "Ge", "Ge", "Fe", "Ge", "Fe", "Fe", "Fe", "Ge", "C", "C", "C", "C", "C", "C", "C", "C", "C", "C", "C", "C", "C", "C", "C", "C", "C", "C", "C", "C", "C", "C", "C", "C", "C", "C", "C", "C", "C", "C", "C", "C", "C", "C", "C", "C", "C", "C", "C", "C", "C", "C", "C", "C", "C", "C", "C", "C", "C", "C", "C", "C", "C", "C", "C", "C", "C", "C", "C", "C", "C", "C", "C", "C", "C", "C", "C", "C", "C", "C", "C", "C", "C", "C", "C", "C", "C", "C", "C", "C", "C", "C", "C", "C", "C", "C", "C", "C", "C", "C", "C", "C", "C", "C", "C", "C", "C", "C", "C", "C", "C", "C", "C", "C", "C", "C", "C", "C", "C", "C", "C", "C", "C", "C", "C", "C", "C", "C", "C", "C", "C", "C", "C", "C", "C", "C", "C", "C", "C", "C", "C", "C", "C", "C", "C", "C", "C", "C", "C", "C", "C", "C", "C", "C", "C", "C", "C", "C", "C", "C", "C", "C", "C", "C", "C", "C", "C", "C", "C", "C", "C", "C", "C", "C", "C", "C", "C", "C", "C", "C", "C", "C", "C", "C", "C", "C", "C", "C", "C", "C", "Ge", "Fe", "Fe", "Fe", "Ge", "Fe", "Ge", "Ge", "Ge", "Ge", "Fe", "Fe", "Fe", "Fe", "Ge", "Ge", "Ge", "Ge", "Fe", "Fe", "Fe", "Fe", "Ge", "Ge", "Ge", "Ge", "Fe", "Fe", "Fe", "Fe", "Ge", "Ge", "Ge"], "cartesian_positions_angstrom": [[2.19, 8.957, -13.864], [0.896, 5.493, -13.637], [2.344, 2.577, -13.61], [3.304, 6.915, -13.055], [4.598, 9.616, -13.317], [4.94, 3.294, -13.031], [2.823, 0.593, -12.221], [0.512, 7.343, -12.127], [2.432, 4.629, -11.891], [1.747, 9.23, -11.425], [0.073, 0.286, -11.141], [1.266, 2.474, -11.169], [4.967, 5.013, -11.081], [3.77, 2.618, -11.083], [3.212, 7.499, -10.78], [1.27, 8.95, -9.421], [5.02, 9.758, -9.451], [3.765, 8.889, -9.408], [1.26, 5.428, -9.404], [2.501, 9.715, -9.426], [2.567, 6.217, -9.398], [5.023, 2.655, -9.33], [2.524, 2.616, -9.354], [3.82, 5.373, -9.336], [3.78, 1.847, -9.304], [1.244, 1.839, -9.332], [0.003, 6.175, -9.339], [2.518, 0.001, -8.234], [1.262, 7.997, -8.216], [1.272, 4.463, -8.204], [3.781, 0.848, -8.204], [2.52, 3.592, -8.202], [0.008, 3.605, -8.177], [1.255, 0.852, -8.203], [5.028, 10.659, -8.192], [0.003, 7.162, -8.191], [3.782, 4.442, -8.174], [2.524, 7.126, -8.156], [3.782, 8.015, -8.15], [1.261, 8.904, -6.936], [2.517, 2.668, -6.932], [1.271, 5.353, -6.923], [2.513, 9.788, -6.938], [0.006, 2.668, -6.922], [3.776, 1.776, -6.926], [5.033, 9.782, -6.926], [1.258, 1.773, -6.929], [0.008, 6.233, -6.92], [3.773, 8.906, -6.907], [3.783, 5.349, -6.91], [2.526, 6.239, -6.908], [2.516, 0.002, -5.674], [1.257, 4.452, -5.666], [5.036, 3.561, -5.665], [1.262, 8.014, -5.671], [3.778, 0.885, -5.668], [2.514, 3.56, -5.669], [0.003, -0.002, -5.67], [1.26, 0.89, -5.667], [5.039, 7.129, -5.664], [3.776, 4.449, -5.661], [3.778, 8.014, -5.655], [2.519, 7.127, -5.655], [1.257, 8.902, -4.41], [2.516, 9.792, -4.41], [-0.001, 2.67, -4.407], [1.258, 1.781, -4.406], [2.518, 2.669, -4.407], [5.036, 9.794, -4.407], [1.262, 5.344, -4.404], [3.776, 1.779, -4.408], [2.521, 6.233, -4.404], [3.777, 8.904, -4.403], [0.001, 6.231, -4.408], [3.778, 5.341, -4.403], [0.0, 7.121, -3.147], [3.777, 4.451, -3.147], [0.0, 0.0, -3.147], [3.777, 8.011, -3.147], [0.0, 3.561, -3.147], [3.777, 0.89, -3.147], [2.518, 7.121, -3.147], [1.259, 4.451, -3.147], [2.518, 0.0, -3.147], [1.259, 8.011, -3.147], [2.518, 3.561, -3.147], [1.259, 0.89, -3.147], [1.259, 8.902, -1.888], [0.0, 6.231, -1.888], [1.259, 1.78, -1.888], [0.0, 9.792, -1.888], [1.259, 5.341, -1.888], [0.0, 2.67, -1.888], [3.777, 8.902, -1.888], [2.518, 6.231, -1.888], [3.777, 1.78, -1.888], [2.518, 9.792, -1.888], [3.777, 5.341, -1.888], [2.518, 2.67, -1.888], [2.518, 0.0, -0.629], [1.259, 8.011, -0.629], [2.518, 3.561, -0.629], [1.259, 0.89, -0.629], [2.518, 7.121, -0.629], [1.259, 4.451, -0.629], [0.0, 0.0, -0.629], [3.777, 8.011, -0.629], [0.0, 3.561, -0.629], [3.777, 0.89, -0.629], [0.0, 7.121, -0.629], [3.777, 4.451, -0.629], [3.777, 1.78, 0.629], [2.518, 9.792, 0.629], [3.777, 5.341, 0.629], [2.518, 2.67, 0.629], [3.777, 8.902, 0.629], [2.518, 6.231, 0.629], [1.259, 1.78, 0.629], [0.0, 9.792, 0.629], [1.259, 5.341, 0.629], [0.0, 2.67, 0.629], [1.259, 8.902, 0.629], [0.0, 6.231, 0.629], [0.0, 3.561, 1.888], [3.777, 0.89, 1.888], [0.0, 7.121, 1.888], [3.777, 4.451, 1.888], [0.0, 0.0, 1.888], [3.777, 8.011, 1.888], [2.518, 3.561, 1.888], [1.259, 0.89, 1.888], [2.518, 7.121, 1.888], [1.259, 4.451, 1.888], [2.518, 0.0, 1.888], [1.259, 8.011, 1.888], [1.259, 5.341, 3.147], [0.0, 2.67, 3.147], [1.259, 8.902, 3.147], [0.0, 6.231, 3.147], [1.259, 1.78, 3.147], [0.0, 9.792, 3.147], [3.777, 5.341, 3.147], [2.518, 2.67, 3.147], [3.777, 8.902, 3.147], [2.518, 6.231, 3.147], [3.777, 1.78, 3.147], [2.518, 9.792, 3.147], [5.038, 7.121, 4.402], [3.779, 8.008, 4.4], [2.513, 3.561, 4.409], [1.264, 8.007, 4.406], [2.522, 7.12, 4.412], [3.773, 0.887, 4.405], [0.0, 0.003, 4.402], [-0.005, 3.563, 4.41], [2.514, -0.001, 4.412], [3.769, 4.448, 4.413], [1.256, 4.45, 4.406], [1.259, 0.888, 4.402], [1.258, 8.9, 5.664], [3.779, 8.901, 5.649], [2.517, 2.669, 5.663], [5.038, 6.224, 5.654], [5.038, 9.788, 5.65], [1.262, 5.347, 5.662], [3.775, 1.778, 5.668], [1.262, 1.781, 5.658], [5.033, 2.67, 5.667], [3.779, 5.344, 5.676], [2.519, 9.778, 5.667], [2.525, 6.225, 5.675], [3.784, 8.008, 6.894], [0.002, 7.118, 6.898], [1.241, 4.469, 6.924], [0.008, 0.019, 6.906], [2.502, 3.593, 6.934], [1.26, 7.967, 6.928], [1.268, 0.853, 6.916], [3.775, 0.856, 6.937], [5.031, 3.601, 6.942], [2.524, 7.136, 6.957], [2.524, -0.013, 6.947], [3.766, 4.438, 6.964], [1.256, 8.954, 8.072], [2.504, 2.614, 8.068], [5.04, 2.599, 8.043], [0.046, 9.772, 8.059], [3.786, 1.832, 8.087], [1.247, 1.803, 8.07], [3.832, 8.923, 8.13], [3.748, 5.403, 8.153], [2.52, 9.698, 8.148], [2.521, 6.174, 8.159], [5.012, 6.225, 8.152], [1.238, 5.365, 8.177], [4.583, 7.718, 9.523], [5.03, 1.763, 9.804], [1.182, 9.976, 9.853], [2.52, 2.001, 9.905], [1.475, 4.248, 9.879], [3.241, 5.889, 10.138], [3.638, 10.488, 10.631], [1.904, 7.721, 10.899], [4.201, 3.806, 10.942], [1.179, 1.081, 11.741], [0.83, 5.498, 12.055], [4.616, 8.168, 11.825], [3.619, 1.84, 12.329], [2.185, 9.574, 12.42], [3.496, 6.119, 12.611], [1.937, 3.486, 12.969], [4.509, 10.128, 13.285], [1.038, 7.585, 13.611], [4.502, 3.874, 13.634], [0.872, 1.198, 14.091], [3.386, 8.19, 14.319], [2.077, 5.478, 14.454], [3.503, 1.796, 14.781], [1.967, 9.941, 15.083], [4.489, 5.867, 15.298], [0.992, 3.319, 15.562], [4.589, 10.314, 15.888], [0.866, 7.618, 16.058], [3.383, 3.921, 16.25], [1.974, 1.244, 16.728], [3.548, 8.222, 16.771], [1.989, 5.676, 17.076], [4.464, 1.646, 17.359]]}}], "notes_on_the_results": {"notes": ["the relaxation of cell 1 stopped before it had settled, so those values aren't a fully relaxed interface's"]}, "run_times": ["structure search with the learned potential PET-MAD, 3 runs (146 to 228 atoms): 875 to 1,651 s each on 16 vCPUs (AMD EPYC).", "r²SCAN relaxation in our DFT code (225 atoms): 15,308 s on 16 vCPUs (AMD EPYC).", "a step, with no result: 6,329 s on 60 vCPUs (AMD EPYC).", "r²SCAN relaxation in our DFT code (228 atoms): 2,175 s on 16 vCPUs (AMD EPYC).", "r²SCAN single point in our DFT code (228 atoms): 561 s on 16 vCPUs (AMD EPYC)."]}